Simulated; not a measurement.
{"material": "an amorphous solid of 48.0% SiO₂, 52.0% PbO by moles", "nominal_atomic_percent": {"O": 59.68, "Pb": 20.97, "Si": 19.35}, "how_its_cells_were_made": "The learned potential PET-MAD-S 1.6 cooled 6 melts of about 100 atoms (starting temperature 3800 to 4300 K) at 83 to 96 K/ps, with its pressure corrected to DFT's, to 45% of their starting temperature, and then to 300 K in a few ps. VASP, in r²SCAN+rVV10 without spin, then relaxed each glass's atoms and volume at 0 K. Springs kept the hot anions from pairing. So fast a quench leaves more disorder than a real glass has, and the composition may really crystallise or unmix.", "cells": 6, "density": {"method": "The volume that VASP's r²SCAN+rVV10 gave after the learned potential's quench.", "known_error": "It was 4% from the measured density (root mean square) in 45 oxide glasses and dense films.", "g_per_cm3": 5.92}, "thermal_conductivity": {"method": "Calculated by the harmonic theory of Allen and Feldman, in r²SCAN+rVV10 without spin, by our plane-wave PAW DFT code. That relaxed each cell's atoms again at its volume, to 0.003 eV/Å, and found its force constants by perturbation theory, at 500 eV and Γ. They were interpolated to 4×4×4 wavevectors, with the long-ranged forces of the Born charges. A mode's diffusivity sums its couplings to the others by the heat flux, and we gave that sum's delta function a Gaussian's standard deviation of 1.1 meV, which is four spacings of the lower half of the modes. The modes have Bose–Einstein statistics, and the structure is frozen at every temperature. Anharmonicity, the long free paths of sound waves, any electrons' heat and a film's interfaces are left out.", "known_error": "It usually reads low, and it failed its check on films. For about 55 bulk oxide glasses at room temperature, it gave a median 0.8 of the measured value, and 0.65 to 1.1 for eight in ten. About a quarter of those were measured as diffusivities, which we multiplied by our own heat capacities. For 19 oxide and nitride films the median was 0.8 too, but that range was 0.5 to 1.6, and it predicted the changes between one laboratory's films no better than assuming none. In–Zn and In–Ga–Zn oxides read 0.45 to 0.75, and no oxide of Hf or Zr could be checked. Other temperatures are nearly unchecked, and the cold values can be much lower still, as Si₃N₄'s was at 100 K.", "numerical_tests": "In tests on three to fourteen oxide cells each, other k-points, a higher cutoff or HSE06 moved the value at 300 K by under 2%. Twice the atoms moved Al₂O₃'s by 2%, and SiO₂'s by −1 ± 8%. VASP's force constants, with our own sum, agreed within 3% in two cells.", "cautions": ["Some of these results are doubtful; see the notes after them."], "at_300_k_w_per_m_k": 0.399, "its_standard_error_over_the_cells": 0.02, "by_cell_at_300_k_w_per_m_k": {"1": 0.408, "2": 0.422, "3": 0.433, "4": 0.335, "5": 0.425, "6": 0.372}, "thermal_diffusivity_at_300_k_mm2_per_s": 0.221, "by_temperature_w_per_m_k": {"100 K": 0.236, "150 K": 0.3, "200 K": 0.344, "250 K": 0.376, "300 K": 0.399, "400 K": 0.431, "500 K": 0.451, "600 K": 0.463}, "notes_on_the_results": {"cautions": ["In cell 1, some interpolated modes away from Γ are imaginary, and are left out."]}}, "minimum_thermal_conductivity": {"method": "Cahill and Pohl's formula, for comparison, with the speeds of sound from Voigt's averages of VASP's r²SCAN+rVV10 elastic constants. For those a learned potential proposed how the ions follow a strain.", "known_error": "For about 75 oxides and nitrides, the value at 300 K was a median 1.0 times the measured one, and 0.7 to 1.6 for eight in ten. Such cells' Young's moduli average about a fifth under the measured ones, so the speeds are probably a tenth low.", "longitudinal_and_transverse_speeds_km_per_s": [2.99, 1.64], "at_300_k_w_per_m_k": 0.52, "at_high_temperature_w_per_m_k": 0.54}, "thermodynamics": {"method": "Our harmonic sums over the same r²SCAN+rVV10 modes of our DFT code, at constant volume.", "known_error": "They weren't checked against measurements. They leave out anharmonicity, expansion, the glass transition and the configurational entropy.", "heat_capacity_j_per_g_k": {"100 K": 0.158, "150 K": 0.209, "200 K": 0.248, "250 K": 0.28, "300 K": 0.305, "400 K": 0.341, "500 K": 0.365, "600 K": 0.381}, "vibrational_entropy_at_300_k_j_per_k_and_mole_of_atoms": 23.7, "zero_point_energy_mev_per_atom": 75.7}, "vibrations": {"method": "Our sums over the same harmonic r²SCAN+rVV10 modes and Allen–Feldman diffusivities of our DFT code, with the cells pooled. A participation ratio is 1 where all atoms share a mode's energy equally.", "known_error": "They weren't checked against measurements. In four cells of various glasses, VASP's wavenumbers agreed within about 5 cm⁻¹ (root mean square). So small a cell describes the lowest band poorly, and overstates a localised mode's participation ratio.", "columns": ["per cent of the modes", "their mean diffusivity in mm²/s", "per cent of the conductivity at 300 K", "their mean participation ratio at Γ", "per cent of the infrared intensity at Γ, by the Born charges of every cell"], "by_wavenumber_per_cm": {"0 to 100": [20.4, 0.276, 35.4, 0.19, 1.7], "100 to 200": [15.5, 0.23, 21.5, 0.37, 7.1], "200 to 300": [11.4, 0.228, 14.7, 0.31, 5.1], "300 to 400": [10.7, 0.197, 10.6, 0.31, 6.1], "400 to 500": [11.5, 0.221, 11.0, 0.35, 13.0], "500 to 600": [5.1, 0.147, 2.9, 0.25, 3.7], "600 to 700": [3.1, 0.05, 0.5, 0.17, 2.0], "700 to 800": [3.3, 0.068, 0.6, 0.13, 4.0], "800 to 900": [4.5, 0.053, 0.4, 0.08, 13.3], "900 to 1000": [8.2, 0.127, 1.4, 0.14, 26.9], "1000 to 1100": [5.3, 0.166, 1.0, 0.11, 14.8], "1100 to 1200": [1.0, 0.06, 0.1, 0.03, 2.1], "1200 to 1300": [0.1, 0.009, 0.0, 0.02, 0.2]}}, "dielectric_response": {"method": "Perturbation theory in r²SCAN+rVV10 by our DFT code, on a shifted 2×2×2 mesh, with the ions' part from the harmonic modes at Γ. One soft mode can dominate that part in a cell, so these are medians over every cell.", "known_error": "These weren't themselves checked against measurements. In 356 oxide cells both constants were a median 2% above those of a method in VASP, whose static constant erred by about 25% against measured oxides. That one was 1.6 to 1.8 times too high for five of nine films with much La or Zr, and only 0.4 to 0.6 of the four highest measured constants, those of Nb₂O₅, SrTa₂O₆, LaLuO₃ and a bismuth borate.", "electronic_dielectric_constant": 3.57, "static_dielectric_constant": 12.8, "mean_born_charges_e": {"O": -2.08, "Pb": 2.85, "Si": 3.31}}, "run_times": ["r²SCAN+rVV10 relaxation, perturbation theory with a field and Allen–Feldman sums in our DFT code, 6 runs (99 to 102 atoms): 581 to 783 s each on 16 vCPUs (AMD EPYC)."]}